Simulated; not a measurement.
{"step": "Ru(dmpd)2* → Ru(dmpd)* + dmpd*", "abbreviations": {"dmpd": "2,4-dimethylpentadienyl, C7H11"}, "face": "Ru(10-11)", "about": "Part of a network of reactions for the thermal atomic layer deposition of Ru on itself. The slab was cut from the crystal at rev-vdW-DF2's lattice (a = 2.711, c = 4.276 Å), and is 6.5 Å thick, with its lowest 50% of atoms held. In rev-vdW-DF2 its surface energy is 10% above that of the lowest face that was tried, (0001). In rev-vdW-DF2's tests of this slab with Cl, CO and an adatom, a finer k-mesh than the energies' moved an energy of adsorption by up to 0.02 eV (1.0%), a wider cell (where the site was the same) by 0.008 eV (0.4%), and more held layers by 0.09 eV (4.8%), where the percentages are of those energies' mean size.", "method": "Plane-wave PAW DFT in our DFT code. rev-vdW-DF2 made the structures and vibrations, from starts that learned potentials proposed, and r²SCAN+rVV10, optB88-vdW and RPBE are single points on those structures. optB88-vdW is close kin to rev-vdW-DF2, so their agreement shows little, and RPBE has no dispersion, so it binds large fragments too weakly. A star marks what is adsorbed. Each fragment is alone in its cell on a clean face, where a film that grows is crowded and rough. Energies are electronic, with no zero-point energy unless they say so. The slab is Ru96, with its lowest 48 atoms held, in a cell of 1.59 nm² by 27.5 Å, with a dipole correction. Its k-mesh is 2×2 shifted for structures and 2×2 shifted for energies, which are extrapolated from a Gaussian smearing of 0.2 eV. Each energy had a search for lower electronic states. rev-vdW-DF2's also tested for a magnet, and the other methods have spin only where it found one. Wavenumbers are with the slab held still, so by the reduced mass the stretch of a bond to one of its atoms is too low, by up to about half where that atom is much the lighter. Reactants and products are each at their lowest found, and apart, from runs that aren't among those timed here. For a metal complex that any cycle doses, a whole silane, H2, O2, O3 and N2O, that is only among the forms in which it lands from the gas. Free molecules and solids were relaxed in rev-vdW-DF2 too, in cells and meshes of their own, and each method has one cutoff for them and the slab. Atoms count as bonded within 1.22 times the sum of their covalent radii plus 0.1 Å, and hollows of different stacking aren't told apart.", "search": "The learned potential PET-MAD began 64 scans, and refined the lowest, which it also tried at 24 other places. Another learned potential climbed from 32 copies of the lowest tops. A second search began from a low pose of Ru(dmpd)2* that DFT had relaxed. DFT tried 7 of the lowest paths, and a lower one may exist. Moves between sites and conformers are taken to be faster than the step. One calculator jumped between all these structures, which is the likely cause of any warning on its trajectory's energy.", "known_errors": ["Against 15 barriers of small molecules on Ru, Rh, Ir and NiAl, derived from measurements (three are those of functionals that match molecular beams, one of them RPBE), the mean absolute error was 0.41 eV (46% of the mean size) in rev-vdW-DF2, 0.50 (55%) in r²SCAN+rVV10, 0.35 (39%) in optB88-vdW and 0.16 (18%) in RPBE. On average rev-vdW-DF2 put the 7 from the gas 0.56 eV (77%) too low, the 5 splittings on the surface 0.29 eV (31%) too low and the 3 recombinations 0.28 eV (22%) too high. In rev-vdW-DF2, 29 differences between them of over 0.2 eV (0.87 on average) were 58% off, and 86% had the right sign. So rev-vdW-DF2 missed our pass mark (0.2 eV and 25%, with differences under 50% off and 85% right in sign). RPBE met it. Trends between faces are barely tested. No measured case had a halogen, a precursor or a large ligand, or was on Mo or a silicide.", "In all 26 whole reactions that were checked against tabulated enthalpies (of metal halides, carbonyls and RuO₄), all four methods put the way from the gaseous precursor to the film too far uphill, by a mean 1.6 to 1.9 eV a molecule (47% to 57% of the mean size). Their spread doesn't show this error, and how it's shared among the steps is unknown.", "A random 162 steps were searched again on PET-MAD alone, about three times as hard and from another seed. In rev-vdW-DF2 its top was over 0.1 eV lower (about 14% of a typical barrier) in 24, and that much higher in 11. Only 10 of the lower ones were converged saddles that lead to the products, and those were at most 0.5 eV lower.", "As a test of the program alone, VASP made r²SCAN+rVV10 single points on the same structures for 1099 steps of smaller fragments without spin. Its barriers differed from our DFT code's by a mean 0.004 eV (0.6% of their mean size), and by at most 0.03."], "outcome": "On the lowest proposed path DFT couldn't converge this step's saddle, so the barrier is only an estimate, which may be too high or too low. The top is no stationary point: DFT relaxed it with its reacting coordinates held where PET-MAD's path was highest, and with springs on any other bond within the adsorbate that was about to part. ", "reaction_energy_eV": {"rev-vdW-DF2": -3.9, "r²SCAN+rVV10": -4.23, "optB88-vdW": -3.63, "RPBE": -2.94, "range": "1.29 eV, 35% of their mean size (0.60 eV without RPBE)", "signs": "agree"}, "in_rev-vdW-DF2": {"apart": {"Ru(dmpd)2*": "C to 2 Ru (×2); C to 1 Ru (×2)", "Ru(dmpd)*": "Ru to 5 Ru; C to 2 Ru; H to 1 Ru; C to 1 Ru (×3)", "dmpd*": "C to 2 Ru (×3); H to 1 Ru (×3); C to 1 Ru (×2)"}, "at_the_top": {"bonds_to_the_slab_Å": {"C20–Ru(s)": [2.27, 2.48], "C23–Ru(s)": [2.11], "C28–Ru(s)": [2.42], "C30–Ru(s)": [2.18], "C31–Ru(s)": [2.21, 2.38]}, "own_bonds_Å": {"Ru1–C2": 2.14, "Ru1–C5": 2.15, "C2–C5": 1.43, "C5–C6": 1.51, "Ru1–C10": 2.16, "C5–C10": 1.44, "Ru1–C12": 2.16, "C10–C12": 1.43, "Ru1–C13": 2.15, "C12–C13": 1.43, "C12–C16": 1.51, "Ru1–C20": 2.44, "Ru1–H21": 1.94, "C20–H21": 1.15, "C20–C23": 1.46, "C23–C24": 1.51, "C23–C28": 1.46, "Ru1–C30": 2.51, "C28–C30": 1.46, "Ru1–C31": 2.36, "C30–C31": 1.48, "Ru1–H32": 1.91, "C31–H32": 1.19, "C30–C34": 1.52}, "bader_charge_e": -0.21, "bader_charges_e": {"Ru1": 0.66, "C2": -0.11, "C5": -0.06, "C6": 0.02, "C10": -0.1, "C12": -0.06, "C13": -0.11, "C16": 0.02, "C20": -0.3, "C23": -0.09, "C24": 0.03, "C28": -0.12, "C30": -0.15, "C31": -0.3, "C34": 0.03}, "work_function_eV": {"clean": 5.2, "with_it": 3.9}, "d_band_centre_of_the_bonded_atoms_when_clean_eV": -1.38, "largest_move_of_a_slab_atom_Å": 0.16, "wavenumbers_cm-1": "12 34 43 66 73 85 95 104 135 159 167 172 193 203 213 221 230 233 248 253 294 318 355 362 371 385 409 417 429 432 437 456 501 514 536 555 583 705 715 750 794 799 830 839 850 858 902 909 919 946 952 966 975 977 991 993 1002 1002 1004 1010 1044 1069 1100 1159 1181 1219 1256 1261 1296 1303 1332 1344 1348 1350 1354 1356 1359 1399 1408 1410 1412 1414 1422 1424 1426 1430 1443 1467 1475 2024 2390 2859 2897 2898 2912 2955 2964 2966 2975 2981 2987 2989 2995 3009 3013 3015 3018 3022 3067 3092 3103"}}, "notes": ["Ru(dmpd)2* is taken as it lands from the gas, with no full bond from its Ru to the slab. A form with one may be much lower, and may be the one in which it lands on another face.", "Whatever has over nine atoms other than H is in a wider cell than the rest. Each energy is taken against its own cell's clean slab.", "In RPBE the reactant lies above the free molecule at this structure, so that method's rates here mean little."], "run_times": ["a search for a fragment's poses with the learned potential PET-MAD (133 atoms): 1,386 s on 16 vCPUs (Intel Xeon).", "a search for a step's saddles with the learned potential PET-MAD, 2 runs (133 atoms): 7,034 to 8,482 s each on 16 vCPUs (AMD EPYC, Intel Xeon).", "rev-vdW-DF2 search for a saddle and its ends in our DFT code, with the learned potential PET-MAD choosing the steps, 2 runs (133 atoms): 7,582 to 18,224 s each on 16 vCPUs (AMD EPYC).", "rev-vdW-DF2 relaxation of a slab in our DFT code (96 atoms): 107 s on 16 vCPUs (Intel Xeon).", "rev-vdW-DF2 single point on a slab in our DFT code, with a search for lower electronic states, 3 runs (96 to 133 atoms): 41 to 675 s each on 16 vCPUs (AMD EPYC).", "r²SCAN+rVV10 single point on a slab in our DFT code, with a search for lower electronic states, 2 runs (96 to 133 atoms): 284 to 624 s each on 16 vCPUs (AMD EPYC, Intel Xeon).", "optB88-vdW single point on a slab in our DFT code, with a search for lower electronic states, 2 runs (96 to 133 atoms): 58 to 107 s each on 16 vCPUs (AMD EPYC, Intel Xeon).", "RPBE single point on a slab in our DFT code, with a search for lower electronic states, 2 runs (96 to 133 atoms): 48 to 95 s each on 16 vCPUs (AMD EPYC, Intel Xeon).", "searches for saddles and their ends with a learned potential, and not DFT (133 atoms): 44 s on one shared H100.", "rev-vdW-DF2 relaxation of a held top in our DFT code, with the learned potential PET-MAD choosing the steps (133 atoms): 409 s on 16 vCPUs (Intel Xeon).", "rev-vdW-DF2 force constants of an adsorbate by finite differences in our DFT code, 7 runs (133 atoms): 1,094 to 5,487 s each on 16 vCPUs (AMD EPYC, Intel Xeon)."]}